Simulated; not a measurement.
{"formula": "KCd(NO2)3", "space_group": "R3", "property": "elastic stiffness", "method": {"name": "r²SCAN, from the stresses under strains of about 1% with the atoms relaxed, at 0 K", "program": "dft", "known_error": "In our tests of r²SCAN on semiconductors and insulators without moments, the bulk modulus was typically 6% from the measured one (167 crystals), and the shear modulus 4%, mostly too high (57)."}, "notes": ["The constants are the independent ones, in Voigt's notation, with x along a and y in the plane of a and b.", "The first three moduli are a polycrystal's, as Hill's means of Reuss's and Voigt's bounds, and they give the sound speeds and the Debye temperature. The hydrostatic bulk modulus is a single crystal's, in the limit of zero pressure. The minimum conductivity is Cahill's estimate of what vibrations alone would carry in the same solid fully disordered, at high temperature, and isn't the crystal's.", "An elastically stable crystal can still have unstable vibrations.", "The remaining notes are on the crystal's structure and ground state.", "The gap in r²SCAN is typically 20 to 30% too narrow, by our tests."], "caution": "The crystal's structure or ground state is in some doubt; see the notes after the results.", "structure": {"cell": {"a": 7.589, "c": 9.032}, "sites": [["K", "3a", 0, 0, 0], ["Cd", "3a", 0, 0, 0.4726], ["N", "9b", 0.1676, 0.3882, 0.317], ["O", "9b", -0.0004, 0.2331, 0.289], ["O", "9b", 0.1146, 0.7385, 0.4253]], "relaxed_in": "r²SCAN", "starting_structure": "a measured one from the Crystallography Open Database"}, "values": {"bulk_modulus_GPa": 35.3, "shear_modulus_GPa": 12.9, "young_modulus_GPa": 34.4, "poisson_ratio": 0.34, "elastically_stable": true, "elastic_constants_GPa": {"C11": 51.5, "C12": 27.3, "C13": 28.8, "C33": 45.3, "C44": 20.2, "C14": 7.5, "C15": 0.0}, "density_g_per_cm3": 3.2, "hydrostatic_bulk_modulus_GPa": 35.2, "bulk_modulus_bounds_GPa": [35.2, 35.3], "shear_modulus_bounds_GPa": [11.0, 14.7], "universal_anisotropy_index": 1.7, "bulk_over_shear_modulus": 2.74, "young_moduli_along_x_y_z_GPa": [25.8, 25.8, 24.2], "linear_compressibilities_along_x_y_z_per_TPa": [8.64, 8.64, 11.1], "longitudinal_sound_speed_km_per_s": 4.05, "transverse_sound_speed_km_per_s": 2.0, "mean_sound_speed_km_per_s": 2.25, "debye_temperature_K": 280, "minimum_lattice_thermal_conductivity_W_per_m_K": 0.78}, "ground_state": {"method": "r²SCAN", "program": "dft", "energy_above_hull_meV_per_atom": 112, "magnetic_order": "none"}, "notes_on_the_results": {"notes": ["The remaining notes are on the crystal's structure and ground state.", "Learned potentials relaxed some other structures of this formula and put them higher, and DFT didn't calculate them, so one may still be lower."]}, "run_times": {"this_property": ["r²SCAN relaxation in a fixed cell for the elastic constants, 5 runs (11 atoms, 128 k-points): from 9 s (4 steps) to 21 s (6 steps) on 16 vCPUs (AMD EPYC), summing to 84 s."]}}